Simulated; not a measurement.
{"material": "amorphous Si₃₈Al₃₁Hf₃₁ oxide", "family": "amorphous high-κ oxides", "design": {"base": "Hf", "second": "Si", "second_percent": 38, "third": "Al", "third_percent": 31, "fourth": null, "fourth_percent": 0, "nitrogen": 0}, "nominal_atomic_percent": {"Al": 10.9, "Hf": 10.9, "O": 64.85, "Si": 13.36}, "method": "The learned potential PET-MAD-S 1.6 cooled 6 melts of about 100 atoms (starting temperature 3900 to 4400 K) at 86 to 97 K/ps, with its pressure corrected to DFT's, to 45% of their starting temperature, and then to 300 K in a few ps. r²SCAN+rVV10 then relaxed each glass's atoms and volume at 0 K. Springs kept the hot anions from pairing. So fast a quench leaves more disorder than a real glass has, and the composition may really crystallise or unmix. VASP then calculated the cells in r²SCAN+rVV10 at one k-point, without spin. A cell counts as relaxed if no force is over 0.15 eV/Å. A learned potential proposes how the ions follow a strain or a field, and directions in which it slides are pinned. That can leave one cell's modulus a fifth too high. The moduli are Voigt's averages, an upper bound. Neighbours are counted within 1.32 times the cation's usual distance to its three nearest anions, and their means are over the cations. The mean bond length averages each kind of bond's median. The formation energy is from the elements' crystals and molecules, whose runs had their own cutoff and k-meshes, with no correction. The electrons' responses are plain r²SCAN's. The spectrum is of independent electrons on a finer mesh, with the empty bands raised by HSE06's shift. Tauc's line is fitted where α is 30,000 to 200,000 per cm, and no gap is given where it ends well below the cells' lowest transitions. The index is at 633 nm, from ε∞ in a finite field, with that spectrum's dispersion.", "check_against_measurements": {"summary": "Against measurements on dense films and bulk glasses of oxides and oxynitrides, this method's mean error, and its root-mean-square error in a change, were: density 1% low and 5% (45 cases); Young's modulus 18% low and 21% (29 cases); index 1% high and 3% (34 cases); dielectric constant κ 3% low and 37% (76 cases); Tauc gap 13% low and 23% (31 cases, and 1 with no value). Over amorphous materials of all sorts, they were 1% high and 2% for 50 bond lengths, and 1% high and 13% for 53 coordination numbers. No formation energy or thermal conductivity was compared.", "properties": {"density": {"bar": "met", "least_change_taken_as_resolved": "12%"}, "Young's modulus": {"bar": "missed, with an error in a change of 21% (23% among films), against a bar of 11% and 64% for predicting no change", "least_change_taken_as_resolved": "26%"}, "refractive index": {"bar": "missed, with an error in a change of 4.1% among films, against a bar of 3.5% and 19% for predicting no change", "least_change_taken_as_resolved": "7%"}, "dielectric constant κ": {"bar": "missed, with an error in a change of 37% (45% among films), against a bar of 15% and 90% for predicting no change", "least_change_taken_as_resolved": "57%"}, "Tauc gap": {"bar": "missed, with an error in a change of 23%, against a bar of 9% and 39% for predicting no change", "least_change_taken_as_resolved": "26%"}, "mean bond length": {"bar": "missed, with an error in a change of 2.7% among films, against a bar of 2% and 22% for predicting no change", "least_change_taken_as_resolved": "4%"}, "mean coordination number": {"bar": "missed, with an error in a change of 13% (15% among films), against a bar of 10% and 69% for predicting no change", "least_change_taken_as_resolved": "17%"}}}, "density_g_per_cm3": {"mean": 4.7, "standard_error": 0.067, "cells": 6}, "youngs_modulus_gpa": {"mean": 95.152, "standard_error": 4.378, "cells": 5}, "refractive_index": {"mean": 1.726, "standard_error": 0.008, "cells": 4}, "static_dielectric_constant": {"mean": 8.668, "standard_error": 0.22, "cells": 4}, "tauc_gap_ev": {"mean": 6.115, "standard_error": 0.081, "cells": 4}, "mean_coordination": {"mean": 4.759, "standard_error": 0.021, "cells": 6}, "mean_bond_length_angstrom": {"mean": 1.861, "standard_error": 0.003, "cells": 6}, "formation_energy_ev_per_atom": {"mean": -3.242, "standard_error": 0.006, "cells": 6}, "reuss_lower_bound_on_youngs_modulus_gpa": 83.964, "neighbours": {"Al": {"O": {"number": 4.424, "median_distance_angstrom": 1.79}}, "Hf": {"O": {"number": 6.015, "median_distance_angstrom": 2.103}}, "O": {"Al": {"number": 0.747, "median_distance_angstrom": 1.79}, "Hf": {"number": 1.015, "median_distance_angstrom": 2.103}, "Si": {"number": 0.818, "median_distance_angstrom": 1.626}}, "Si": {"O": {"number": 4.0, "median_distance_angstrom": 1.626}}}, "spectrum": {"note": "Near and below the gap it includes the defect states that so fast a quench leaves.", "photon_energy_ev": [5.1, 5.6, 6.1, 6.6, 7.1, 7.6, 8.1, 8.6, 9.1], "epsilon_2": [0.0, 0.002, 0.029, 0.202, 0.622, 1.323, 2.131, 2.433, 2.476]}, "notes_on_the_results": {"remarks": ["Cell 6 gave no elastic constants. They came out unstable, which this method's noise can cause.", "HSE06's highest filled and lowest empty levels at Γ, which may be a defect's, lie 5.67, 6.02, 5.63, 5.55 eV apart in the cells. It puts the six levels on each side of the gap 1.17 eV further apart, on average, than r²SCAN does.", "Tauc's line is fitted to the cells' mean r²SCAN spectrum of independent electrons, raised by that much, where α is 30,000 to 200,000 cm⁻¹. α first reaches 10,000 cm⁻¹ at 6.25 eV and 100,000 cm⁻¹ at 7.10 eV.", "The cells' own indices are 1.718, 1.708, 1.740, 1.737, and those cells' mean density is 4.782 g/cm³."]}, "run_times": ["melt and quench on the learned potential PET-MAD-S 1.6 (with VASP's single points, to correct its pressure), 6 runs (97 to 102 atoms): 5,695 to 6,499 s each on 4 vCPUs (AMD EPYC).", "r²SCAN+rVV10 relaxation in VASP, 6 runs (97 to 102 atoms): 207 to 521 s each on 16 vCPUs (AMD EPYC, Intel Xeon).", "r²SCAN response to a field in VASP, 4 runs (97 to 102 atoms): 1,545 to 1,936 s each on 16 vCPUs (AMD EPYC).", "r²SCAN+rVV10 force constants in VASP, 4 runs (97 to 102 atoms): 417 to 661 s each on 16 vCPUs (AMD EPYC, Intel Xeon).", "r²SCAN+rVV10 elastic constants in VASP, 5 runs (97 to 102 atoms): 753 to 1,512 s each on 16 vCPUs (AMD EPYC, Intel Xeon).", "HSE06 levels in VASP, 4 runs (97 to 102 atoms): 109 to 241 s each on 16 vCPUs (AMD EPYC, Intel Xeon).", "r²SCAN optical spectrum in VASP, 4 runs (97 to 102 atoms): 536 to 916 s each on 16 vCPUs (AMD EPYC).", "r²SCAN+rVV10 elastic constants in VASP, with no result: 1,730 s on 16 vCPUs (AMD EPYC)."]}